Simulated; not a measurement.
{"film": "amorphous InGaZnO₄ of low density (5.53 g/cm³)", "defect": "an oxygen vacancy", "method": "Plane-wave PAW DFT in VASP 6.6.1, with the potentials In_d, Ga_d_GW, Zn, O and H, at 450 eV, in a periodic amorphous cell of about 72 metal atoms, made self-consistent at the one k-point (¼, ¼, ¼). Each run begins with a rough one in PBEsol, which in a charged cell gives a BRMIX warning, as it starts from neutral atoms. Every run is a single point at a structure that r²SCAN relaxed in our DFT code, in a cell that a learned potential had quenched. A defect's structure is a minimum from a search about one site. It needn't be the lowest there, nor its charge the stable one. The cell has one defect for about 100 O, and a uniform background cancels any charge. Its O are matched to the perfect film's by the least movement, which also names any vacant site, and a distance from the defect is from the nearest of that site and its H. The O K edge is the absorption of X-rays by one O's 1s electron, in the dipole approximation, as the mean of three polarisations. The cell is made self-consistent, without spin, with a whole 1s electron or half of one taken from that O and from the cell, in the meta-GGA r²SCAN or LAK. With that density held, the empty levels are found at four special k-points. A line's energy is its level, plus the cost in total energy of the whole hole in the same functional, plus one constant for each method, which puts crystalline ZnO's highest peak at 537.6 eV, the median of seven published spectra, which span 1.1 eV. Lines are Gaussians, 1 eV wide at half height, and there are no vibrations or excitations of a second electron. Everything is for 528 to 548 eV. The edge is where the cross-section first reaches 0.25 Mb, the mean energy is weighted by it, and a peak is a maximum that stands out by 3% of the highest. An initial-state shift is the depth of r²SCAN's 1s level with no hole, less the mean in the perfect cell. For that, the levels of the half of the atoms that lie furthest from the defect are aligned with the perfect cell's. The O is the hydroxyl's, or at a vacancy the one within 4 Å whose level the vacancy changes most, up or down. It's compared with the O at the same site of the perfect film. A film's spectrum would be the mean over all its O. In, Ga and Zn count as bonded to O within 2.65, 2.35 and 2.5 Å, and to H within 2.45, 2.2 and 2.25, and H to O within 1.3.", "film's_making": "The film is modelled by 8 cubic, periodic and stoichiometric cells of 168 atoms, with no surface and no hydrogen of their own. A learned potential cooled each from a melt, at 10 K/ps from 1,900 to 700 K, in a swollen box that it then released, which left it less dense, with wider voids. r²SCAN relaxed the cells to zero pressure, though a cube keeps a shear stress of about 1 GPa, and aged them: it put a vacancy (neutral, and +2) or a proton at each O, or a hydride beside each metal atom, relaxed, undid that and relaxed again, and kept any form that was over 0.04 eV lower with no O–O or metal–metal bond. A wider search can still find lower ones. A sputtered or ALD film isn't made so, and its structure may differ.", "known_errors": "At three sites in r²SCAN with a whole hole, a 3×3×3 mesh in place of the four k-points changed the cross-section by 1% on average, and moved the edge and peaks by at most 0.1 eV, though a faint peak can come or go. No larger cell was tried, and no second code has repeated a spectrum.", "lab_check": "Six measured peaks of crystalline β-Ga₂O₃, In₂O₃ and Mg(OH)₂ were compared with our nearest ones. On the scale that we had fixed beforehand, from the highest peaks of ZnO and MgO, r²SCAN's with a whole hole were 1.0 eV off on average, or 30% of the peaks' spacing, which misses our bar of 15%. That matched different peaks of MgO, so after seeing the spectra we set the scale here on ZnO alone. On it the miss is 0.5 eV (15%) with a whole hole in either functional, which is no fresh test. Half a hole does as well on the oxides, but gives no separate first peak in the hydroxide. The heights weren't checked, and we found no measured spectrum of a film like these or of a defect.", "series": "O K edges: oxygen vacancies in amorphous InGaZnO₄ of low density (5.53 g/cm³)", "cell": {"name": "cell 1, site 158", "atoms_with_no_defect": "In24 Ga24 Zn24 O96", "side_Å": 13.11, "film's_density_g/cm³": 5.53}, "charge": "0", "metals_about_the_vacant_site_in_the_perfect_film": "In2Ga", "atoms_within_4_Å_of_the_defect_or_described_below,_by_their_numbers_in_this_cell,_xyz_in_Å": "the vacant site: 0.00 0.00 0.00; In 23: 1.00 0.96 0.66; Ga 38: -0.87 -0.99 1.01; In 17: 0.73 -0.53 -2.29; O 100: 1.95 1.01 -1.41; O 125: -1.20 0.27 -2.34; O 138: 0.16 -2.59 1.00; O 136: -2.43 -1.61 0.14; O 83: 2.24 -1.69 -1.15; O 124: 2.87 -0.19 1.01; Zn 55: 2.11 -2.00 1.24; O 132: -1.98 -0.45 2.45; O 122: 0.81 3.11 0.79; O 149: 1.04 1.40 2.85; In 11: -3.10 -0.45 -1.53; O 153: 0.05 -2.68 -2.27; Zn 69: 3.67 -0.33 -0.98; O 109: 1.47 -1.69 3.30", "O": "atom 122", "is": "the most changed O within 4 Å", "neighbours_(and_how_many_O_each_metal_has)": "Ga at 1.81 Å (4 O), Zn at 1.92 Å (4 O), In at 2.17 Å (4 O)", "from_the_defect_Å": 3.32, "in_the_perfect_film": "Ga at 1.84 Å (4 O), Zn at 1.98 Å (4 O), In at 2.17 Å (5 O), Ga at 2.27 Å (5 O)", "moved_from_there_Å": 0.38, "initial-state_shift_in_r²SCAN_eV": 0.04, "of_which_the_change_from_the_perfect_film_eV": -0.3, "absorption_in_the_perfect_film": {"cross-section_in_Mb_at_every_0.5_eV_from_528_eV": {"r²SCAN, whole hole": "0.00 0.00 0.00 0.00 0.00 0.00 0.01 0.04 0.13 0.33 0.74 1.12 1.19 1.13 1.02 0.91 0.73 0.58 0.49 0.44 0.46 0.54 0.59 0.58 0.52 0.46 0.45 0.51 0.58 0.63 0.63 0.56 0.52 0.52 0.50 0.49 0.46 0.43 0.40 0.37 0.35", "r²SCAN, half a hole": "0.00 0.00 0.00 0.00 0.00 0.01 0.03 0.07 0.14 0.30 0.56 0.82 1.11 1.33 1.34 1.14 0.92 0.74 0.58 0.52 0.59 0.70 0.71 0.67 0.58 0.52 0.52 0.56 0.62 0.73 0.75 0.68 0.67 0.66 0.64 0.62 0.56 0.50 0.46 0.42 0.42", "LAK, whole hole": "0.00 0.00 0.00 0.00 0.00 0.00 0.02 0.07 0.20 0.45 0.88 1.13 1.09 1.04 0.97 0.83 0.63 0.51 0.43 0.39 0.45 0.54 0.57 0.54 0.49 0.45 0.44 0.48 0.56 0.62 0.62 0.55 0.51 0.50 0.50 0.50 0.47 0.42 0.38 0.35 0.33"}, "peaks_in_eV_(and_Mb)": {"r²SCAN, whole hole": "533.8 (1.19), 539.1 (0.59), 542.7 (0.64)", "r²SCAN, half a hole": "534.7 (1.36), 538.8 (0.72), 542.7 (0.76)", "LAK, whole hole": "533.6 (1.13), 538.9 (0.57), 542.7 (0.63)"}, "edge_eV": {"r²SCAN, whole hole": 532.34, "r²SCAN, half a hole": 532.37, "LAK, whole hole": 532.14}, "mean_energy_eV": {"r²SCAN, whole hole": 539.02, "r²SCAN, half a hole": 539.29, "LAK, whole hole": 538.96}}, "absorption_with_the_defect": {"cross-section_in_Mb_at_every_0.5_eV_from_528_eV": {"r²SCAN, whole hole": "0.00 0.00 0.00 0.00 0.00 0.01 0.03 0.08 0.17 0.44 0.86 1.07 1.01 0.96 0.90 0.80 0.79 0.72 0.59 0.52 0.54 0.59 0.56 0.51 0.44 0.41 0.45 0.46 0.44 0.49 0.53 0.50 0.50 0.51 0.46 0.40 0.40 0.40 0.40 0.43 0.44", "r²SCAN, half a hole": "0.00 0.00 0.00 0.00 0.01 0.02 0.05 0.10 0.20 0.43 0.69 0.85 1.00 1.11 1.01 0.97 1.00 0.91 0.74 0.67 0.71 0.70 0.67 0.59 0.51 0.52 0.54 0.50 0.54 0.63 0.61 0.60 0.64 0.61 0.52 0.48 0.46 0.44 0.47 0.48 0.49", "LAK, whole hole": "0.00 0.00 0.00 0.00 0.00 0.01 0.05 0.11 0.22 0.55 0.98 1.09 0.96 0.90 0.82 0.74 0.73 0.64 0.52 0.48 0.52 0.57 0.54 0.48 0.43 0.41 0.43 0.42 0.41 0.48 0.53 0.50 0.50 0.48 0.43 0.40 0.40 0.39 0.41 0.43 0.43"}, "peaks_in_eV_(and_Mb)": {"r²SCAN, whole hole": "533.5 (1.07), 538.6 (0.59), 542.9 (0.53)", "r²SCAN, half a hole": "534.4 (1.11), 535.9 (1.00), 538.1 (0.71), 542.6 (0.64), 544.0 (0.64)", "LAK, whole hole": "533.3 (1.10), 538.5 (0.57), 543.0 (0.53)"}, "edge_eV": {"r²SCAN, whole hole": 532.2, "r²SCAN, half a hole": 532.13, "LAK, whole hole": 532.06}, "mean_energy_eV": {"r²SCAN, whole hole": 538.86, "r²SCAN, half a hole": 539.09, "LAK, whole hole": 538.79}}, "change_from_the_perfect_film_eV": {"edge": {"r²SCAN, whole hole": -0.14, "r²SCAN, half a hole": -0.24, "LAK, whole hole": -0.08}, "mean energy": {"r²SCAN, whole hole": -0.16, "r²SCAN, half a hole": -0.21, "LAK, whole hole": -0.16}}, "run_times": ["r²SCAN ground state, with core levels and field gradients, in VASP, 2 runs (167 to 168 atoms): 1,008 to 1,068 s each on 16 vCPUs (AMD EPYC, Intel Xeon).", "r²SCAN single point with a core hole, and its absorption at that density, in VASP, 2 runs (167 to 168 atoms): 1,813 to 2,027 s each on 16 vCPUs (AMD EPYC, Intel Xeon).", "r²SCAN single point with half a core hole, and its absorption at that density, in VASP, 2 runs (167 to 168 atoms): 1,520 to 4,531 s each on 16 vCPUs (Intel Xeon).", "LAK single point with a core hole, and its absorption at that density, in VASP, 2 runs (167 to 168 atoms): 1,598 to 2,141 s each on 16 vCPUs (AMD EPYC, Intel Xeon).", "LAK ground state, with core levels and field gradients, in VASP, 2 runs (167 to 168 atoms): 863 to 945 s each on 16 vCPUs (AMD EPYC)."]}